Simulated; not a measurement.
{"formula": "Ti4Ni2O", "space_group": "Fd-3m", "property": "relaxed structure and ground state", "method": {"name": "r²SCAN+D4", "program": "dft", "in_general": "The crystal is relaxed with density functional theory in a plane-wave PAW code, using r²SCAN+D4, with spin. That is r²SCAN, a meta-GGA functional, with the D4 correction for dispersion forces. DFT starts from a learned potential's guess (PET-MAD or PET-OMat) where that lies near the starting structure, and from the starting structure too where the guess goes far. A few collinear magnetic orders are tried wherever a moment survives, and the relaxation keeps the starting symmetry unless such an order lowers it. All this is at 0 K, for perfectly ordered crystals, without zero-point energy, spin–orbit coupling or a Hubbard U. D4 adds an attraction between pairs of atoms, whose strength goes by their elements, their numbers of neighbours and their estimated charges, and a term for triples. For many elements the pairs' strength can change abruptly with the number of neighbours, which put steps of up to 40 meV per atom in the energies of their measured crystals as we scaled the cells. Such steps turned up with Be, Na, Mg, K, Ca, Cr, Mn, Fe, Co, Ni, Rb, Sr, Tc, Ru, Pd, In, Sn, Cs, Ba, Eu, Re, Os, Tl and Pb, though seldom with some of them. Smaller ones, of up to about 7 meV per atom, also turned up with some of the other elements, most often Mo and W.", "caveats": ["In our tests, without D4, r²SCAN made most magnetic metals' net moments too large, a few by over half. A weak moment can be several times too large, and even a large one may not be real."]}, "notes": ["In our tests, without D4, r²SCAN made most magnetic metals' net moments too large, a few by over half. A weak moment can be several times too large, and even a large one may not be real.", "The dispersion term of r²SCAN+D4 can change abruptly with an atom's number of neighbours. As we scaled measured crystals' cells, this put steps of up to 12 meV per atom in the energies of some with Ni. We didn't check this crystal or its elements' references for such a step. One could make its cell and energy wrong."], "structure": {"origin_choice": 2, "cell": {"a": 11.254}, "sites": [["Ti", "16c", 0, 0, 0], ["Ti", "48f", 0.442, 0.125, 0.125], ["Ni", "32e", 0.2076, 0.2076, 0.2076], ["O", "16d", 0.5, 0.5, 0.5]], "relaxed_in": "r²SCAN+D4", "starting_structure": "a measured one from the Crystallography Open Database", "before_relaxation": {"space_group": "Fd-3m", "origin_choice": 2, "cell": {"a": 11.328}, "sites": [["Ti", "16c", 0, 0, 0], ["Ti", "48f", 0.437, 0.125, 0.125], ["Ni", "32e", 0.209, 0.209, 0.209], ["O", "16d", 0.5, 0.5, 0.5]]}}, "values": {"volume_Å3_per_atom": 12.73, "density_g_per_cm3": 6.06, "formation_energy_eV_per_atom": -1.157, "band_gap_eV": 0.0, "magnetic_order": "ferromagnetic", "net_spin_moment_μB_per_formula_unit": 2.8, "largest_atomic_spin_moment_μB": 0.41}, "measured": ["Measured at an unlisted temperature: a = 11.328 Å (Transactions of the Metallurgical Society of AIME 227, 674, 1963; COD 1527849). The relaxed volume is 1.9% smaller. In the measured cell, the relaxed fractional coordinates put every atom within 0.06 Å of its measured place."], "notes_on_the_results": {"notes": ["Relaxed Ti₄Ni₂O: space group Fd-3m, 28 atoms in the primitive cell, 12.73 Å³ per atom, 6.06 g/cm³", "Neighbours: Ti1 has 6 Ni at 2.43 Å and 6 Ti at 2.94 Å [icosahedron]. Ti2 has 2 O at 2.09 Å (144° apart), 4 Ni (2 at 2.67 and 2 at 2.95 Å) and 10 Ti (4 at 2.91, 2 at 2.94 and 4 at 3.01 Å). Ni has 9 Ti (3 at 2.43, 3 at 2.67 and 3 at 2.95 Å) and 3 Ni at 2.63 Å. O has 6 Ti at 2.09 Å [OTi₆ octahedron].", "Formation energy: −1.157 eV per atom, from ω-Ti (space group P6/mmm; r²SCAN+D4 puts this form 18 meV per atom lower than hcp Ti), ferromagnetic fcc Ni (space group Fm-3m) and O₂ molecules.", "Magnetism: ferromagnetic, with a net moment of 2.80 μB per formula unit (μ₀M = 0.366 T). The pairs that O bridges at over 140° are Ti–O–Ti at 4.19 Å (180°). The moments within atomic spheres, whose radii are about 0.4 of each atom's shortest bond and so grow with it, are Ti1 0.08, Ti2 0.41, Ni 0.37 μB.", "This is the lowest state found from 11 collinear starts. On the structure relaxed from parallel spins, rougher runs with fewer k-points give the states these energies in meV per magnetic atom, by the share of pairs that are opposed: parallel, 0; half of Ni–Ni at 2.63 Å, none of Ni–Ti2 at 2.67 Å, 1/4 of Ti2–Ti2 at 3.01 Å and 1/4 at 4.19 Å (0.2 μB on Ni), +7.4; none of Ni–Ni at 2.63 Å, 1/5 of Ni–Ti2 at 2.67 Å, 1/8 of Ti2–Ti2 at 3.01 Å and 7/10 at 4.19 Å (0.4 μB on only 5/6 of the Ti), +11.0; all of Ti2–Ti2 at 3.01 Å and all at 4.19 Å (0.3 μB on Ti and 0.1 μB on Ni), +12.7. With each relaxed and with the full k-points, the best other state lies 5.8 meV per magnetic atom higher. The list leaves out further states, from +20 up. The atoms that count as magnetic here are 3/4 of the Ti and all of the Ni.", "Band gap (r²SCAN+D4): none, so it is a metal. The density of states at the Fermi level, averaged over about 0.1 eV, is 0.72 per eV per atom. Its spin polarisation is 31%, in favour of the majority spin."]}, "run_times": {"this_calculation": ["r²SCAN+D4 single point, 2 runs (28 atoms): 22 s (5×5×5 k-mesh, light settings) and 32 s (3×3×3 k-mesh, spin-polarised) on 4 vCPUs (Intel Xeon).", "r²SCAN+D4 single point, 11 runs (spin-polarised): from 10 s (28 atoms, 5×5×5 k-mesh, light settings) to 5.0 min (56 atoms, 256 k-points) on 16 vCPUs, summing to 14 min.", "r²SCAN+D4 relaxation, 4 runs (spin-polarised, 6 steps): from 30 s (28 atoms, 5×5×5 k-mesh) to 76 s (56 atoms, 64 k-points) on 16 vCPUs, summing to 4.0 min.", "r²SCAN+D4 single point, 4 runs (28 atoms, 5×5×5 k-mesh, spin-polarised, light settings): 17 s to 2.1 min each on 16 vCPUs, summing to 3.9 min.", "r²SCAN+D4 single point (112 atoms, 32 k-points, spin-polarised, light settings): 41 min on 32 vCPUs (AMD EPYC).", "r²SCAN+D4 single point, with its SCF unconverged (112 atoms, 32 k-points, spin-polarised, light settings): 36 min on 16 vCPUs (Intel Xeon).", "r²SCAN+D4 single point with band energies (28 atoms, 8×8×8 k-mesh, bands at 47 k-points, spin-polarised): 62 s on 16 vCPUs (Intel Xeon).", "Together these used 38 vCPU-hours."]}}